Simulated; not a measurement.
{"formula": "HfZr5N6", "space_group": "C2/m", "property": "band gap", "method": {"name": "HSE06, without phonons or spin–orbit coupling", "program": "dft", "known_error": "In our tests HSE06 closed several narrow gaps, of up to 0.3 eV, and an optical one of 0.75 eV. A zero can also be false where the real crystal has a lower symmetry."}, "notes": ["The calculation keeps the crystal's symmetry, so it could miss a gap that needs orbitals or charges to order, or atoms to pair."], "values": {"band_gap_eV": 0.0}, "structure": {"cell": {"a": 5.607, "b": 9.709, "c": 5.603, "beta": 109.46}, "sites": [["Hf", "2a", 0, 0, 0], ["Zr", "2d", 0, 0.5, 0.5], ["Zr", "4g", 0, 0.3328, 0], ["Zr", "4h", 0, 0.1677, 0.5], ["N", "4i", 0.2456, 0, 0.7536], ["N", "8j", 0.2458, 0.1638, 0.246]], "relaxed_in": "r²SCAN", "starting_structure": "a calculated one from the Alexandria database"}, "ground_state": {"method": "r²SCAN", "program": "dft", "energy_above_hull_meV_per_atom": 27, "band_gap_eV": 0.0, "band_gap_with_spin_orbit_eV": 0.0, "magnetic_order": "none"}, "run_times": {"this_property": ["HSE06 single point with band energies (12 atoms, 5×5×5 k-mesh, bands at 15 k-points): 4.0 min on 16 vCPUs (AMD EPYC)."]}}